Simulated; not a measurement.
{"material": "amorphous Hf₅₂Ti₄₈ oxide", "family": "amorphous high-κ oxides", "design": {"base": "Hf", "second": "Ti", "second_percent": 48, "third": null, "third_percent": 0, "fourth": null, "fourth_percent": 0, "nitrogen": 0}, "nominal_atomic_percent": {"Hf": 17.33, "O": 66.67, "Ti": 16.0}, "method": "The learned potential PET-MAD-S 1.6 cooled 6 melts of about 100 atoms (starting temperature 3800 to 4100 K) at 85 to 91 K/ps, with its pressure corrected to DFT's, to 45% of their starting temperature, and then to 300 K in a few ps. r²SCAN+rVV10 then relaxed each glass's atoms and volume at 0 K. Springs kept the hot anions from pairing. So fast a quench leaves more disorder than a real glass has, and the composition may really crystallise or unmix. VASP then calculated the cells in r²SCAN+rVV10 at one k-point, without spin. A cell counts as relaxed if no force is over 0.15 eV/Å. A learned potential proposes how the ions follow a strain or a field, and directions in which it slides are pinned. That can leave one cell's modulus a fifth too high. The moduli are Voigt's averages, an upper bound. Neighbours are counted within 1.32 times the cation's usual distance to its three nearest anions, and their means are over the cations. The mean bond length averages each kind of bond's median. The formation energy is from the elements' crystals and molecules, whose runs had their own cutoff and k-meshes, with no correction. The electrons' responses are plain r²SCAN's. The spectrum is of independent electrons on a finer mesh, with the empty bands raised by HSE06's shift. Tauc's line is fitted where α is 30,000 to 200,000 per cm, and no gap is given where it ends well below the cells' lowest transitions. The index is at 633 nm, from ε∞ in a finite field, with that spectrum's dispersion.", "check_against_measurements": {"summary": "Against measurements on dense films and bulk glasses of oxides and oxynitrides, this method's mean error, and its root-mean-square error in a change, were: density 1% low and 5% (45 cases); Young's modulus 18% low and 21% (29 cases); index 1% high and 3% (34 cases); dielectric constant κ 3% low and 37% (76 cases); Tauc gap 13% low and 23% (31 cases, and 1 with no value). Over amorphous materials of all sorts, they were 1% high and 2% for 50 bond lengths, and 1% high and 13% for 53 coordination numbers. No formation energy or thermal conductivity was compared.", "properties": {"density": {"bar": "met", "least_change_taken_as_resolved": "12%"}, "Young's modulus": {"bar": "missed, with an error in a change of 21% (23% among films), against a bar of 11% and 64% for predicting no change", "least_change_taken_as_resolved": "26%"}, "refractive index": {"bar": "missed, with an error in a change of 4.1% among films, against a bar of 3.5% and 19% for predicting no change", "least_change_taken_as_resolved": "7%"}, "dielectric constant κ": {"bar": "missed, with an error in a change of 37% (45% among films), against a bar of 15% and 90% for predicting no change", "least_change_taken_as_resolved": "57%"}, "Tauc gap": {"bar": "missed, with an error in a change of 23%, against a bar of 9% and 39% for predicting no change", "least_change_taken_as_resolved": "26%"}, "mean bond length": {"bar": "missed, with an error in a change of 2.7% among films, against a bar of 2% and 22% for predicting no change", "least_change_taken_as_resolved": "4%"}, "mean coordination number": {"bar": "missed, with an error in a change of 13% (15% among films), against a bar of 10% and 69% for predicting no change", "least_change_taken_as_resolved": "17%"}}}, "density_g_per_cm3": {"mean": 7.001, "standard_error": 0.096, "cells": 6}, "youngs_modulus_gpa": {"mean": 120.088, "standard_error": 6.948, "cells": 5}, "refractive_index": {"mean": 2.271, "standard_error": 0.012, "cells": 4}, "static_dielectric_constant": {"mean": 25.956, "standard_error": 1.232, "cells": 4}, "tauc_gap_ev": {"mean": 4.156, "standard_error": 0.008, "cells": 4}, "mean_coordination": {"mean": 6.085, "standard_error": 0.066, "cells": 6}, "mean_bond_length_angstrom": {"mean": 2.033, "standard_error": 0.003, "cells": 6}, "formation_energy_ev_per_atom": {"mean": -3.515, "standard_error": 0.003, "cells": 6}, "reuss_lower_bound_on_youngs_modulus_gpa": 81.403, "neighbours": {"Hf": {"O": {"number": 6.567, "median_distance_angstrom": 2.112}}, "O": {"Hf": {"number": 1.708, "median_distance_angstrom": 2.112}, "Ti": {"number": 1.335, "median_distance_angstrom": 1.932}}, "Ti": {"O": {"number": 5.562, "median_distance_angstrom": 1.932}}}, "spectrum": {"note": "Near and below the gap it includes the defect states that so fast a quench leaves.", "photon_energy_ev": [3.2, 3.7, 4.2, 4.7, 5.2, 5.7, 6.2, 6.7, 7.2], "epsilon_2": [0.0, 0.0, 0.023, 0.829, 2.553, 4.083, 4.584, 4.531, 4.883]}, "notes_on_the_results": {"remarks": ["Cell 2 gave no elastic constants. They came out unstable, which this method's noise can cause.", "HSE06's highest filled and lowest empty levels at Γ, which may be a defect's, lie 4.33, 4.20, 4.32, 4.08 eV apart in the cells. It puts the six levels on each side of the gap 1.21 eV further apart, on average, than r²SCAN does.", "Tauc's line is fitted to the cells' mean r²SCAN spectrum of independent electrons, raised by that much, where α is 30,000 to 200,000 cm⁻¹. α first reaches 10,000 cm⁻¹ at 4.40 eV and 100,000 cm⁻¹ at 4.85 eV.", "The cells' own indices are 2.283, 2.296, 2.241, 2.263, and those cells' mean density is 7.093 g/cm³."]}, "run_times": ["melt and quench on the learned potential PET-MAD-S 1.6 (with VASP's single points, to correct its pressure), 6 runs (99 to 102 atoms): 5,381 to 8,216 s each on 4 vCPUs (AMD EPYC, Intel Xeon).", "r²SCAN+rVV10 relaxation in VASP, 6 runs (99 to 102 atoms): 677 to 2,479 s each on 16 vCPUs (AMD EPYC, Intel Xeon).", "r²SCAN response to a field in VASP, 4 runs (99 to 102 atoms): 1,191 to 2,645 s each on 16 vCPUs (AMD EPYC, Intel Xeon).", "r²SCAN+rVV10 force constants in VASP, 4 runs (99 to 102 atoms): 736 to 1,477 s each on 16 vCPUs (AMD EPYC, Intel Xeon).", "r²SCAN+rVV10 elastic constants in VASP, 5 runs (99 to 102 atoms): 1,057 to 3,482 s each on 16 vCPUs (AMD EPYC, Intel Xeon).", "HSE06 levels in VASP, 4 runs (99 to 102 atoms): 212 to 392 s each on 16 vCPUs (AMD EPYC, Intel Xeon).", "r²SCAN optical spectrum in VASP, 4 runs (99 to 102 atoms): 498 to 1,059 s each on 16 vCPUs (AMD EPYC, Intel Xeon).", "r²SCAN+rVV10 elastic constants in VASP, with no result: 1,306 s on 16 vCPUs (AMD EPYC)."]}